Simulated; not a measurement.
{"formula": "SrIrCuGa", "space_group": "R3m", "property": "optical response and colour of a metal", "method": {"name": "r²SCAN", "program": "dft", "known_error": "In our tests on 21 metals, its reflectance near 633 nm missed the measured one by 4 percentage points in the median, but by 19 to 28 in copper, TiN and AuAl₂, and in an earlier test by 38 in VN."}, "notes": ["The spectrum is that of independent particles, without local fields or spin–orbit coupling. The free electrons' damping isn't calculated, but taken as 0.1 eV. The transitions between bands are smeared by 0.1 eV, and their lifetimes, which would smooth peaks and dips, are left out.", "A reflectance is a flat surface's at normal incidence, and the colour is that of its mirror reflection in daylight. They and ε are means over polarisations. The film is free-standing and has that mean ε, and the sunlight is AM1.5G. The sphere is far smaller than the wavelength, and a value for a range is a mean over photon energy.", "r²SCAN puts the filled d bands of Cu too high, so any transitions from them begin too low, in a true metal by some tenths of an eV.", "The lowest plasmon is taken as the first energy at which ε₁ rises through zero with an ε₂ under 2, or under 5 if that zero is sharp. The strongest peak of energy loss can lie far higher. Over 8 eV ε₁ often grazes zero, so the plasmon can be many eV wide, and another zero could have counted. Its energy hasn't been tested against measurement."], "values": {"unscreened_plasma_energy_of_free_electrons_eV": 4.6, "least_unscreened_plasma_energy_over_polarisations_eV": 2.51, "polarisation_of_plasmon_and_onset": "across c", "lowest_plasmon_eV": 12.36, "interband_onset_eV": null, "reflectance_percent": {"450 nm": 48, "550 nm": 52, "633 nm": 57, "650 nm": 58}, "permittivity_at_633_nm": {"ε1": -5.6, "ε2": 11}, "interband_ε2": {"0.5 eV": 69, "0.75 eV": 16, "1 eV": 8.0, "1.25 eV": 21, "1.5 eV": 24, "2 eV": 10, "3 eV": 8.0, "5 eV": 3.6}, "plasmonic_quality_−ε1/ε2_at_633_nm": 0.51, "colour_CIELAB": {"L*": 78, "a*": 1, "b*": 4, "C*": 4}, "sunlight_absorbed_by_an_opaque_piece_percent": 42, "daylight_through_a_10_nm_film_percent": 38, "width_of_hyperbolic_range_eV": 0.0, "absorption_of_a_small_sphere_in_water_um2_per_um3": {"400 to 700 nm": 21, "700 to 1350 nm": 5.4}, "mean_interband_ε2_from_800_to_2500_nm": 22}, "structure": {"cell": {"a": 4.308, "c": 15.968}, "sites": [["Sr", "3a", 0, 0, 0], ["Ir", "3a", 0, 0, 0.1921], ["Cu", "3a", 0, 0, 0.8136], ["Ga", "3a", 0, 0, 0.5156]], "relaxed_in": "r²SCAN", "starting_structure": "a calculated one from the Alexandria database"}, "ground_state": {"method": "r²SCAN", "program": "dft", "energy_above_hull_meV_per_atom": 58, "magnetic_order": "none"}, "notes_on_the_results": {"notes": ["The free electrons' plasma energy is 4.60 eV (5.4 across c and 2.5 along c). The plasmon is given for light polarised across c, where the crystal conducts best. That polarisation's ε₁ first rises through zero at 4.98 eV, but with an ε₂ of 3.2 that is too damped to count as a plasmon. With such a loss a zero counts only if its width is under a fifth of its energy, and this one's width is 1.98 eV. The lowest zero that is sharp, or has little loss, is the plasmon at 12.36 eV.", "Up to 8 eV, the mean ε₂ of the transitions between bands has a local peak of 25 at 1.4 eV. For light polarised across c, the ε₂ of the transitions between bands is already over 1 at 0.3 eV, the lowest energy that is looked at, so no onset is given. A clear window, in which it stays under 1 just above the plasmon, is looked for only where the plasmon lies under 5 eV.", "At 633 nm, by axis, ε is −11 + 12i across c and 5.5 + 8.9i along c. Depending on the polarisation, it reflects 69% across c and 34% along c, a contrast of 35 points.", "Between 0.5 and 5 eV, a small sphere of it in water absorbs with its most prominent peak at 4.41 eV, where its cross-section for each volume is 98 μm² per μm³ and ε is −2.1 + 3.3i for the polarisation that absorbs most. The sphere's plasmon needs ε₁ near −3.5 and a small ε₂.", "From 0.89 eV to 4.98 eV, ε₁ is negative for one polarisation and positive for another, and that is the widest of several such stretches. But to count as hyperbolic it has to be larger in size than ε₂ in both, and no such range is 0.05 eV wide. Within that stretch it comes nearest at 1.07 eV, where ε is −13 + 14i across c and 4.6 + 4.9i along c."]}, "run_times": {"this_property": ["r²SCAN single point with independent-particle optics (4 atoms, 700 k-points, 175-point k-mesh for the optics, 65 bands, k·p interpolation between the k-points): 51 s on 4 vCPUs (AMD EPYC)."]}}